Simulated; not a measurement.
{"formula": "EuGa2Al2", "space_group": "I4/mmm", "property": "magnetic moments under pressure", "method": {"name": "r²SCAN, from cells of slightly less and more volume with the shape and atoms relaxed, at 0 K", "program": "dft", "known_error": "In our tests of r²SCAN on three strongly magnetic metals, the net moment's fall with pressure was within 12% of the measured one in two of them, but three times too small in YFe₂, and in 29 crystals whose d ln m/d ln V was 1 or more, another meta-GGA found no magnetic order in half, and typically differed by a factor of two in the rest."}, "notes": ["The remaining notes are on the crystal's structure and ground state.", "r²SCAN puts Eu's filled 4f levels too high, which narrows the gap of a compound of divalent Eu or closes it, and its volume can be 5% too small.", "r²SCAN can choose the wrong magnetic order in a metal."], "values": {"log_moment_slope_with_log_volume": -0.04, "hydrostatic_bulk_modulus_GPa": 66.1}, "structure": {"cell": {"a": 4.275, "c": 10.918}, "sites": [["Eu", "2a", 0, 0, 0], ["Ga", "4e", 0, 0, 0.3861], ["Al", "4d", 0, 0.5, 0.25]], "relaxed_in": "r²SCAN", "starting_structure": "a calculated one from the Materials Project"}, "ground_state": {"method": "r²SCAN", "program": "dft", "energy_above_hull_meV_per_atom": 0, "magnetic_order": "ferromagnetic"}, "notes_on_the_results": {"notes": ["With 2% less and more volume (steps of 0.02 in ln V), and the shape and atoms relaxed, in the same magnetic order, the pressure changes by +1.38 and −1.26 GPa, which is a bulk modulus of 66.1 GPa. Each 1% of volume changes a by 0.36% and c by 0.27%.", "The integral of the spin density's size, which is 1.47 μB per atom, changes by +0.07% when squeezed and by −0.09% when stretched, so d ln m/d ln V is −0.04. The net moment changes by −0.001 and −0.001 μB per formula unit."]}, "run_times": {"this_property": ["r²SCAN relaxation in a fixed cell, 5 runs (5 atoms, 864 k-points, spin-polarised): from 8 s (1 step) to 13 s (2 steps) on 16 vCPUs (AMD EPYC), summing to 53 s."]}}